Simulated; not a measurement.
{"material": "amorphous SiO₂ on InAlAs₂", "family": "amorphous insulators on silicon, germanium and other cubic channels", "design": {"channel": "InAlAs2", "host": "Si", "guest": null, "share": 0.1, "nitrogen": 0}, "what": "one periodic stack of amorphous SiO₂ and InAlAs₂(001), with two interfaces", "formula": "Al24In24As40O118Si53", "method": "A stack is periodic, with two abrupt interfaces on InAlAs₂(001), and has no native oxide, interlayer, hydrogen or fixed charge. Both of the channel's faces end in Al and In. The insulator has just enough extra anions to take the electrons of the faces' cut bonds. The channel is an unstrained, ordered cell of eight atoms, and not a random alloy. The insulator was melted and quenched between the faces by the learned potential PET-MAD, with every mass set to 25 u, under restraints that keep the channel whole, its back bonds free of anions, the anions apart and the film unpolarised. Then r²SCAN relaxed it for up to about eight steps at one k-point, with the channel's inner planes held, and lined up the two sides by the potentials at their atoms. The insulator's edges are medians over 6 cells of the glass alone, which PET-MAD quenched and r²SCAN relaxed. They are from PBE0 with 1/ε∞ of exact exchange, in one snapshot of PET-MAD's zero-point and 300 K vibrations. The channel's edges are HSE06's at r²SCAN's lattice, with the valence edge raised as spin–orbit coupling raises r²SCAN's. The code is our DFT code, but for the channel's lattice and spin–orbit shift and the glass's ε∞, which are VASP's.", "check_against_measurements": {"summary": "This method failed its check, against internal photoemission from one group on 12 channels and photoemission from seven groups on silicon. Between channels, a change in the insulator's conduction edge over the channel's valence edge was 0.68 eV off (root mean square), where 0.5 was allowed and predicting no change gives 0.70. A change of insulator was 0.69 eV off for electrons, against 0.64, and 0.87 for holes, against 0.92. Without silica, both were about twice as far off as predicting no change. Against internal photoemission, the conduction edges of insulators other than silica lay 0.5 eV too low on silicon, on average, and 0.5 eV too high on germanium. Barriers for holes were 0.7 eV too high on average, and Al₂O₃'s and HfO₂'s on silicon 0.9 to 2.3 eV too high. Nine of the alloy channels weren't compared, SiGe among them. The channel's gap, which the barrier for electrons subtracts, is unchecked, as are the density, the permittivity and the bonds.", "properties": {}}, "caveats": ["The potential feels no long-range field, and it sets where the ions near the interface end up, and so the interface's dipole. Melting eight pairs again in r²SCAN moved their mean barriers by up to 0.7 eV, and the standard errors leave that out.", "A stack has a gap if r²SCAN gives it over 0.3 eV at its one k-point. The others are averaged in, and the mean is unsound if they are the majority.", "By our own rule, a cell is partly crystallised if its cations' strongest Bragg peak is over half a perfect crystal's. Glassy ones have 0.15 to 0.4 of it, and some lie between.", "The hybrid's gaps of these glasses can miss those of real films by about 2 eV either way. Silica's is 9.9 eV against a measured 8.9 (Afanas'ev and Stesmans, 2000)."], "this_stack": {"electron_barrier_ev": 3.727, "hole_barrier_ev": 4.741, "r2scan_gap_at_one_k_point_ev": 1.694}, "mean_of_all_stacks": {"electron_barrier_ev": 3.453, "hole_barrier_ev": 5.015, "percent_with_a_gap": 90.0}, "partly_crystallised": false, "strongest_bragg_peak_of_the_cations": 0.211, "mean_atom_of_the_channel_faces": {"bonds_to_insulator_anions": 2.062, "bonds_to_insulator_cations": 0.188, "bonds_along_the_face": 0.0, "share_with_under_four_bonds": 0.25}, "largest_force_left_ev_angstrom": 0.082, "quench_ps": 13.8, "structure_from_learned_potential": {"lattice_angstrom": [[11.771, 0.0, 0.0], [0.0, 11.771, 0.0], [0.0, 0.0, 32.947]], "sites_fractional": [["Al", 0.9571, 0.9537, 0.4711], ["In", 0.2772, 0.2651, 0.4469], ["Al", 0.0089, 0.5075, 0.4351], ["In", 0.228, 0.7278, 0.4312], ["Al", 0.4608, 0.9519, 0.4589], ["In", 0.7963, 0.2777, 0.4386], ["Al", 0.5156, 0.4979, 0.4572], ["In", 0.7578, 0.78, 0.4365], ["As", 0.1224, 0.3704, 0.3988], ["As", 0.3993, 0.1247, 0.4049], ["As", 0.1047, 0.8935, 0.4061], ["As", 0.3932, 0.6077, 0.4042], ["As", 0.6264, 0.3856, 0.4047], ["As", 0.9065, 0.1193, 0.4021], ["As", 0.5965, 0.8809, 0.3971], ["As", 0.8855, 0.6362, 0.3966], ["Al", 0.0014, 0.2472, 0.3561], ["In", 0.2535, 0.0086, 0.3595], ["Al", 0.0072, 0.7623, 0.3564], ["In", 0.2516, 0.4984, 0.3554], ["Al", 0.5053, 0.2535, 0.3592], ["In", 0.7525, 0.0077, 0.359], ["Al", 0.4984, 0.7447, 0.3565], ["In", 0.7505, 0.5036, 0.3555], ["As", 0.1142, 0.125, 0.3126], ["As", 0.3858, 0.375, 0.3126], ["As", 0.1142, 0.625, 0.3126], ["As", 0.3858, 0.875, 0.3126], ["As", 0.6142, 0.125, 0.3126], ["As", 0.8858, 0.375, 0.3126], ["As", 0.6142, 0.625, 0.3126], ["As", 0.8858, 0.875, 0.3126], ["Al", 0.0, 0.0, 0.2679], ["In", 0.25, 0.25, 0.2679], ["Al", 0.0, 0.5, 0.2679], ["In", 0.25, 0.75, 0.2679], ["Al", 0.5, 0.0, 0.2679], ["In", 0.75, 0.25, 0.2679], ["Al", 0.5, 0.5, 0.2679], ["In", 0.75, 0.75, 0.2679], ["As", 0.1142, 0.375, 0.2233], ["As", 0.3858, 0.125, 0.2233], ["As", 0.1142, 0.875, 0.2233], ["As", 0.3858, 0.625, 0.2233], ["As", 0.6142, 0.375, 0.2233], ["As", 0.8858, 0.125, 0.2233], ["As", 0.6142, 0.875, 0.2233], ["As", 0.8858, 0.625, 0.2233], ["Al", 0.0, 0.25, 0.1786], ["In", 0.25, 0.0, 0.1786], ["Al", 0.0, 0.75, 0.1786], ["In", 0.25, 0.5, 0.1786], ["Al", 0.5, 0.25, 0.1786], ["In", 0.75, 0.0, 0.1786], ["Al", 0.5, 0.75, 0.1786], ["In", 0.75, 0.5, 0.1786], ["As", 0.1142, 0.125, 0.134], ["As", 0.3858, 0.375, 0.134], ["As", 0.1142, 0.625, 0.134], ["As", 0.3858, 0.875, 0.134], ["As", 0.6142, 0.125, 0.134], ["As", 0.8858, 0.375, 0.134], ["As", 0.6142, 0.625, 0.134], ["As", 0.8858, 0.875, 0.134], ["Al", 0.0038, 0.0015, 0.0881], ["In", 0.2574, 0.2342, 0.0872], ["Al", 0.9982, 0.5026, 0.0914], ["In", 0.241, 0.7595, 0.0896], ["Al", 0.5002, 0.9982, 0.0881], ["In", 0.749, 0.2478, 0.0904], ["Al", 0.5036, 0.4977, 0.0927], ["In", 0.7451, 0.756, 0.0902], ["As", 0.1023, 0.3662, 0.0483], ["As", 0.3992, 0.1201, 0.0383], ["As", 0.1006, 0.872, 0.0409], ["As", 0.4042, 0.6415, 0.0537], ["As", 0.596, 0.3599, 0.0482], ["As", 0.8859, 0.1291, 0.0428], ["As", 0.6018, 0.8622, 0.043], ["As", 0.8948, 0.64, 0.0496], ["Al", 0.9665, 0.2786, 0.9973], ["In", 0.2807, 0.9516, 0.0033], ["Al", 0.9849, 0.7235, 0.9818], ["In", 0.2669, 0.4947, 0.0299], ["Al", 0.4786, 0.2875, 0.9802], ["In", 0.7257, 0.012, 0.0075], ["Al", 0.4843, 0.7354, 0.9855], ["In", 0.7553, 0.4892, 0.0254], ["O", 0.9495, 0.9299, 0.8975], ["O", 0.7051, 0.3964, 0.6144], ["Si", 0.5556, 0.7911, 0.5981], ["O", 0.4162, 0.261, 0.8083], ["Si", 0.6649, 0.9354, 0.7294], ["Si", 0.5493, 0.7428, 0.5031], ["O", 0.2258, 0.3701, 0.5739], ["Si", 0.6946, 0.9613, 0.4962], ["O", 0.3946, 0.8611, 0.7736], ["Si", 0.8067, 0.3617, 0.5832], ["O", 0.4572, 0.7299, 0.6237], ["O", 0.3911, 0.0709, 0.7418], ["Si", 0.4748, 0.2938, 0.5193], ["O", 0.4018, 0.2056, 0.9455], ["O", 0.8171, 0.937, 0.8339], ["Si", 0.4873, 0.4265, 0.8793], ["O", 0.668, 0.9857, 0.7751], ["Si", 0.4476, 0.3895, 0.7953], ["O", 0.7862, 0.2287, 0.5733], ["O", 0.051, 0.3089, 0.877], ["O", 0.1188, 0.7503, 0.9623], ["O", 0.358, 0.3884, 0.9862], ["O", 0.0205, 0.026, 0.5884], ["Si", 0.8029, 0.7985, 0.8353], ["O", 0.0807, 0.583, 0.5989], ["O", 0.4602, 0.1532, 0.6118], ["O", 0.3838, 0.1899, 0.5177], ["O", 0.5424, 0.6082, 0.9685], ["O", 0.1383, 0.4304, 0.7799], ["Si", 0.2384, 0.6996, 0.9508], ["O", 0.9165, 0.6083, 0.5111], ["O", 0.576, 0.3816, 0.9583], ["Si", 0.6622, 0.0723, 0.925], ["O", 0.9652, 0.586, 0.9655], ["Si", 0.0117, 0.48, 0.7774], ["O", 0.9279, 0.403, 0.6028], ["O", 0.52, 0.2918, 0.8755], ["Si", 0.3297, 0.0627, 0.5258], ["O", 0.831, 0.3633, 0.6778], ["O", 0.8266, 0.7538, 0.6719], ["O", 0.5495, 0.0176, 0.9052], ["O", 0.7971, 0.2102, 0.494], ["Si", 0.3302, 0.5856, 0.7082], ["O", 0.1617, 0.9146, 0.6379], ["O", 0.2673, 0.9053, 0.7108], ["O", 0.8802, 0.8105, 0.9618], ["O", 0.5854, 0.1785, 0.7534], ["Si", 0.3266, 0.1247, 0.918], ["O", 0.2996, 0.6515, 0.6669], ["Si", 0.3512, 0.4167, 0.5873], ["O", 0.4103, 0.3652, 0.628], ["Si", 0.3807, 0.7262, 0.7825], ["O", 0.5653, 0.6132, 0.4862], ["O", 0.6678, 0.5864, 0.7454], ["O", 0.4628, 0.547, 0.7102], ["O", 0.1792, 0.3692, 0.9366], ["O", 0.8752, 0.3894, 0.9826], ["O", 0.4216, 0.8475, 0.8802], ["O", 0.2024, 0.07, 0.5426], ["Si", 0.1149, 0.7076, 0.5815], ["O", 0.346, 0.4274, 0.7674], ["O", 0.9623, 0.4619, 0.8229], ["Si", 0.4402, 0.0162, 0.6077], ["O", 0.0223, 0.8018, 0.5955], ["O", 0.4601, 0.3687, 0.4769], ["O", 0.4564, 0.808, 0.4759], ["O", 0.583, 0.0163, 0.4773], ["Si", 0.237, 0.9783, 0.6707], ["O", 0.745, 0.1768, 0.8105], ["O", 0.3641, 0.1266, 0.8709], ["O", 0.5241, 0.8466, 0.9532], ["O", 0.0368, 0.9838, 0.8244], ["O", 0.3743, 0.444, 0.907], ["O", 0.2417, 0.7383, 0.596], ["Si", 0.337, 0.6662, 0.6204], ["Si", 0.577, 0.4895, 0.7293], ["O", 0.673, 0.817, 0.4984], ["O", 0.0386, 0.4353, 0.5318], ["O", 0.5486, 0.0987, 0.8288], ["Si", 0.6086, 0.5086, 0.9448], ["O", 0.7124, 0.1586, 0.8922], ["O", 0.3072, 0.6663, 0.7472], ["O", 0.1594, 0.0826, 0.6887], ["O", 0.6395, 0.1269, 0.9691], ["Si", 0.0356, 0.9214, 0.6198], ["Si", 0.2939, 0.4368, 0.9455], ["O", 0.9181, 0.751, 0.8145], ["O", 0.3475, 0.5507, 0.5948], ["O", 0.0138, 0.2268, 0.9522], ["O", 0.1153, 0.7066, 0.5322], ["Si", 0.96, 0.3879, 0.6919], ["O", 0.1924, 0.3139, 0.4962], ["Si", 0.0675, 0.0899, 0.5475], ["Si", 0.1484, 0.9145, 0.8128], ["Si", 0.1326, 0.3341, 0.5388], ["O", 0.0069, 0.0429, 0.5073], ["O", 0.2156, 0.2691, 0.73], ["O", 0.3557, 0.9978, 0.6464], ["O", 0.7158, 0.569, 0.6625], ["O", 0.1921, 0.1533, 0.9166], ["O", 0.9106, 0.1257, 0.8609], ["O", 0.7881, 0.9484, 0.7089], ["O", 0.9509, 0.8132, 0.7339], ["Si", 0.9311, 0.9933, 0.8541], ["O", 0.8256, 0.3265, 0.8594], ["O", 0.6226, 0.4032, 0.6946], ["O", 0.7529, 0.9669, 0.9347], ["Si", 0.4628, 0.9193, 0.9191], ["O", 0.9529, 0.4095, 0.7405], ["Si", 0.6322, 0.7031, 0.7686], ["O", 0.2361, 0.4831, 0.7073], ["O", 0.8064, 0.4294, 0.5395], ["O", 0.9976, 0.5034, 0.6676], ["Si", 0.7193, 0.4313, 0.6619], ["Si", 0.4634, 0.1921, 0.8471], ["O", 0.7452, 0.5336, 0.9538], ["O", 0.2233, 0.9965, 0.7844], ["O", 0.7925, 0.7779, 0.8849], ["O", 0.4544, 0.4698, 0.8348], ["Si", 0.3192, 0.9588, 0.7522], ["O", 0.8687, 0.6166, 0.6106], ["Si", 0.4007, 0.2378, 0.6452], ["Si", 0.8841, 0.8605, 0.6938], ["O", 0.089, 0.6184, 0.4607], ["Si", 0.916, 0.4692, 0.5137], ["O", 0.3365, 0.9986, 0.4831], ["Si", 0.1067, 0.262, 0.9192], ["Si", 0.9705, 0.5266, 0.62], ["Si", 0.9448, 0.3915, 0.8646], ["O", 0.72, 0.0384, 0.5363], ["O", 0.5462, 0.9265, 0.609], ["O", 0.0561, 0.2262, 0.5538], ["O", 0.6338, 0.8024, 0.7344], ["O", 0.9541, 0.9284, 0.6592], ["Si", 0.3059, 0.7846, 0.8659], ["O", 0.4673, 0.2133, 0.6872], ["O", 0.5066, 0.6756, 0.7849], ["O", 0.2634, 0.2319, 0.6516], ["Si", 0.9967, 0.7451, 0.7738], ["O", 0.2123, 0.8799, 0.8545], ["O", 0.6798, 0.7439, 0.6111], ["O", 0.7024, 0.7427, 0.8089], ["Si", 0.7235, 0.1796, 0.5326], ["O", 0.5291, 0.7553, 0.5513], ["O", 0.5869, 0.5087, 0.896], ["O", 0.0474, 0.2847, 0.68], ["O", 0.9704, 0.8076, 0.4815], ["O", 0.5739, 0.0085, 0.7027], ["Si", 0.638, 0.1103, 0.7918], ["O", 0.333, 0.7698, 0.9779], ["O", 0.2646, 0.7051, 0.9029], ["O", 0.1166, 0.8016, 0.7869], ["Si", 0.2297, 0.3977, 0.7459], ["Si", 0.8802, 0.4946, 0.9487], ["O", 0.5984, 0.2403, 0.5281], ["O", 0.9191, 0.4721, 0.9031], ["Si", 0.7704, 0.674, 0.6383], ["O", 0.3451, 0.9912, 0.9362], ["O", 0.3955, 0.9966, 0.5619], ["O", 0.5594, 0.4091, 0.7687], ["O", 0.2525, 0.563, 0.9624], ["Si", 0.1684, 0.2195, 0.6871], ["O", 0.0103, 0.6119, 0.7642], ["Si", 0.5041, 0.119, 0.72], ["O", 0.9114, 0.4278, 0.4658], ["O", 0.325, 0.7061, 0.8266], ["Si", 0.021, 0.6901, 0.4973], ["Si", 0.7943, 0.1957, 0.8556], ["O", 0.8064, 0.9504, 0.4663], ["Si", 0.8433, 0.866, 0.9198], ["O", 0.4423, 0.3884, 0.5523]]}, "structure_after_r2scan": {"lattice_angstrom": [[11.771, 0.0, 0.0], [0.0, 11.771, 0.0], [0.0, 0.0, 32.947]], "sites_fractional": [["Al", 0.9652, 0.9344, 0.4728], ["In", 0.2812, 0.2567, 0.4451], ["Al", 0.01, 0.4967, 0.4332], ["In", 0.2313, 0.7221, 0.4326], ["Al", 0.4723, 0.934, 0.4585], ["In", 0.7954, 0.2686, 0.4379], ["Al", 0.5194, 0.4859, 0.4575], ["In", 0.7576, 0.7671, 0.4354], ["As", 0.1257, 0.3614, 0.398], ["As", 0.4067, 0.1199, 0.4044], ["As", 0.1064, 0.8867, 0.4074], ["As", 0.3949, 0.6032, 0.405], ["As", 0.6271, 0.3786, 0.4045], ["As", 0.9089, 0.1144, 0.4014], ["As", 0.5986, 0.8724, 0.3968], ["As", 0.8877, 0.6298, 0.3961], ["Al", 0.9988, 0.2451, 0.3554], ["In", 0.2542, 0.0087, 0.3602], ["Al", 0.0071, 0.7603, 0.3564], ["In", 0.2511, 0.4974, 0.3557], ["Al", 0.5036, 0.2521, 0.3583], ["In", 0.7521, 0.007, 0.359], ["Al", 0.4954, 0.7409, 0.356], ["In", 0.7482, 0.5003, 0.3554], ["As", 0.1142, 0.125, 0.3126], ["As", 0.3858, 0.375, 0.3126], ["As", 0.1142, 0.625, 0.3126], ["As", 0.3858, 0.875, 0.3126], ["As", 0.6142, 0.125, 0.3126], ["As", 0.8858, 0.375, 0.3126], ["As", 0.6142, 0.625, 0.3126], ["As", 0.8858, 0.875, 0.3126], ["Al", 0.0, 0.0, 0.2679], ["In", 0.25, 0.25, 0.2679], ["Al", 0.0, 0.5, 0.2679], ["In", 0.25, 0.75, 0.2679], ["Al", 0.5, 0.0, 0.2679], ["In", 0.75, 0.25, 0.2679], ["Al", 0.5, 0.5, 0.2679], ["In", 0.75, 0.75, 0.2679], ["As", 0.1142, 0.375, 0.2233], ["As", 0.3858, 0.125, 0.2233], ["As", 0.1142, 0.875, 0.2233], ["As", 0.3858, 0.625, 0.2233], ["As", 0.6142, 0.375, 0.2233], ["As", 0.8858, 0.125, 0.2233], ["As", 0.6142, 0.875, 0.2233], ["As", 0.8858, 0.625, 0.2233], ["Al", 0.0, 0.25, 0.1786], ["In", 0.25, 0.0, 0.1786], ["Al", 0.0, 0.75, 0.1786], ["In", 0.25, 0.5, 0.1786], ["Al", 0.5, 0.25, 0.1786], ["In", 0.75, 0.0, 0.1786], ["Al", 0.5, 0.75, 0.1786], ["In", 0.75, 0.5, 0.1786], ["As", 0.1142, 0.125, 0.134], ["As", 0.3858, 0.375, 0.134], ["As", 0.1142, 0.625, 0.134], ["As", 0.3858, 0.875, 0.134], ["As", 0.6142, 0.125, 0.134], ["As", 0.8858, 0.375, 0.134], ["As", 0.6142, 0.625, 0.134], ["As", 0.8858, 0.875, 0.134], ["Al", 0.0071, 0.9979, 0.0884], ["In", 0.2559, 0.2378, 0.0873], ["Al", 0.999, 0.5014, 0.0903], ["In", 0.2428, 0.7592, 0.0893], ["Al", 0.5026, 0.9982, 0.0881], ["In", 0.7484, 0.2485, 0.0904], ["Al", 0.5037, 0.4978, 0.0919], ["In", 0.7471, 0.7556, 0.0897], ["As", 0.0981, 0.3622, 0.0464], ["As", 0.4001, 0.1257, 0.0373], ["As", 0.0997, 0.8659, 0.0407], ["As", 0.4003, 0.638, 0.0504], ["As", 0.593, 0.357, 0.0478], ["As", 0.8859, 0.123, 0.0437], ["As", 0.5976, 0.8569, 0.0439], ["As", 0.8965, 0.6382, 0.0461], ["Al", 0.9634, 0.2664, 0.9967], ["In", 0.2732, 0.9599, 0.0042], ["Al", 0.9643, 0.6851, 0.9741], ["In", 0.2582, 0.4939, 0.0248], ["Al", 0.4581, 0.2755, 0.9782], ["In", 0.7218, 0.0079, 0.0105], ["Al", 0.4636, 0.7146, 0.9812], ["In", 0.7528, 0.4849, 0.0252], ["O", 0.9459, 0.8824, 0.8895], ["O", 0.7038, 0.3709, 0.6097], ["Si", 0.556, 0.7742, 0.5997], ["O", 0.4062, 0.2455, 0.8061], ["Si", 0.6507, 0.9065, 0.7251], ["Si", 0.5571, 0.7271, 0.5046], ["O", 0.2308, 0.3559, 0.5716], ["Si", 0.7037, 0.9436, 0.4963], ["O", 0.3878, 0.8406, 0.7751], ["Si", 0.8108, 0.3422, 0.5803], ["O", 0.4578, 0.7108, 0.6251], ["O", 0.4001, 0.0508, 0.7439], ["Si", 0.4826, 0.2762, 0.5186], ["O", 0.3881, 0.1921, 0.9424], ["O", 0.815, 0.9063, 0.8261], ["Si", 0.4877, 0.4088, 0.8765], ["O", 0.641, 0.9507, 0.7716], ["Si", 0.438, 0.3732, 0.7929], ["O", 0.7985, 0.2084, 0.5707], ["O", 0.0356, 0.2888, 0.8736], ["O", 0.1003, 0.7272, 0.9633], ["O", 0.3437, 0.378, 0.9822], ["O", 0.0388, 0.007, 0.5913], ["Si", 0.7997, 0.7679, 0.8263], ["O", 0.0825, 0.5658, 0.5994], ["O", 0.452, 0.1336, 0.6108], ["O", 0.3916, 0.1729, 0.5156], ["O", 0.5274, 0.5917, 0.9635], ["O", 0.1178, 0.3872, 0.7771], ["Si", 0.2185, 0.6841, 0.9469], ["O", 0.9227, 0.5904, 0.5116], ["O", 0.5628, 0.3632, 0.9579], ["Si", 0.661, 0.0403, 0.919], ["O", 0.9604, 0.5472, 0.9578], ["Si", 0.0016, 0.4583, 0.7755], ["O", 0.9286, 0.3876, 0.6009], ["O", 0.5128, 0.2728, 0.8733], ["Si", 0.3369, 0.0458, 0.5224], ["O", 0.8253, 0.3402, 0.6744], ["O", 0.8216, 0.7183, 0.676], ["O", 0.5387, 0.9954, 0.9028], ["O", 0.8007, 0.188, 0.4912], ["Si", 0.3175, 0.5644, 0.7065], ["O", 0.1437, 0.8741, 0.6467], ["O", 0.2825, 0.8895, 0.7084], ["O", 0.8597, 0.7662, 0.9521], ["O", 0.5936, 0.1551, 0.7491], ["Si", 0.3166, 0.1091, 0.9143], ["O", 0.2896, 0.6274, 0.6645], ["Si", 0.3555, 0.3999, 0.5861], ["O", 0.4065, 0.3473, 0.628], ["Si", 0.3743, 0.7046, 0.7813], ["O", 0.5716, 0.5978, 0.4873], ["O", 0.6531, 0.5575, 0.7381], ["O", 0.4475, 0.5182, 0.7054], ["O", 0.1769, 0.3549, 0.9271], ["O", 0.8591, 0.3655, 0.9824], ["O", 0.4106, 0.8184, 0.8835], ["O", 0.2104, 0.0504, 0.54], ["Si", 0.1192, 0.688, 0.5804], ["O", 0.3268, 0.4202, 0.7718], ["O", 0.9514, 0.45, 0.8214], ["Si", 0.4345, 0.9969, 0.6048], ["O", 0.025, 0.7836, 0.5914], ["O", 0.467, 0.3554, 0.4773], ["O", 0.4651, 0.7931, 0.4777], ["O", 0.5927, 0.9998, 0.4775], ["Si", 0.2312, 0.9541, 0.6696], ["O", 0.7493, 0.1259, 0.8055], ["O", 0.3582, 0.1085, 0.8677], ["O", 0.5104, 0.8375, 0.9566], ["O", 0.0322, 0.9623, 0.8191], ["O", 0.3739, 0.4354, 0.9033], ["O", 0.2453, 0.7223, 0.5949], ["Si", 0.338, 0.6475, 0.6195], ["Si", 0.563, 0.4605, 0.7226], ["O", 0.6809, 0.8003, 0.4995], ["O", 0.0411, 0.4128, 0.5302], ["O", 0.5417, 0.0834, 0.8248], ["Si", 0.5982, 0.4892, 0.9438], ["O", 0.7023, 0.1341, 0.8864], ["O", 0.3017, 0.6495, 0.7447], ["O", 0.1575, 0.0621, 0.6872], ["O", 0.6518, 0.0953, 0.9634], ["Si", 0.0315, 0.8957, 0.62], ["Si", 0.2863, 0.4246, 0.9399], ["O", 0.9188, 0.7224, 0.8081], ["O", 0.3541, 0.5345, 0.5927], ["O", 0.0132, 0.219, 0.9512], ["O", 0.1253, 0.6805, 0.5314], ["Si", 0.9512, 0.3687, 0.6913], ["O", 0.1938, 0.2878, 0.4955], ["Si", 0.0769, 0.07, 0.5489], ["Si", 0.1471, 0.8982, 0.8082], ["Si", 0.1366, 0.3138, 0.5381], ["O", 0.008, 0.0221, 0.5107], ["O", 0.2252, 0.2472, 0.728], ["O", 0.335, 0.9745, 0.6381], ["O", 0.7073, 0.5424, 0.6574], ["O", 0.1818, 0.1365, 0.9117], ["O", 0.904, 0.0888, 0.8617], ["O", 0.7808, 0.9162, 0.7102], ["O", 0.9603, 0.7923, 0.7297], ["Si", 0.9265, 0.9594, 0.8492], ["O", 0.8211, 0.2905, 0.8463], ["O", 0.6115, 0.3758, 0.6879], ["O", 0.7463, 0.9313, 0.9204], ["Si", 0.451, 0.9018, 0.9197], ["O", 0.9312, 0.3976, 0.739], ["Si", 0.6207, 0.6758, 0.7605], ["O", 0.2225, 0.4634, 0.7083], ["O", 0.8092, 0.4102, 0.5368], ["O", 0.9927, 0.4827, 0.6669], ["Si", 0.7132, 0.4052, 0.6573], ["Si", 0.457, 0.1752, 0.8441], ["O", 0.7336, 0.5155, 0.955], ["O", 0.2178, 0.9822, 0.7792], ["O", 0.7811, 0.7402, 0.8746], ["O", 0.4652, 0.4526, 0.8313], ["Si", 0.3227, 0.9413, 0.7514], ["O", 0.8697, 0.6016, 0.6104], ["Si", 0.3928, 0.219, 0.6439], ["Si", 0.8782, 0.8331, 0.6926], ["O", 0.0929, 0.6025, 0.4596], ["Si", 0.9203, 0.4516, 0.5121], ["O", 0.3441, 0.9827, 0.4795], ["Si", 0.0989, 0.2469, 0.9151], ["Si", 0.9703, 0.5098, 0.6193], ["Si", 0.9275, 0.3663, 0.8598], ["O", 0.7292, 0.0195, 0.5364], ["O", 0.541, 0.9093, 0.6099], ["O", 0.0652, 0.206, 0.5558], ["O", 0.6122, 0.7745, 0.726], ["O", 0.9317, 0.8996, 0.6538], ["Si", 0.296, 0.7653, 0.864], ["O", 0.4571, 0.1908, 0.686], ["O", 0.4996, 0.6518, 0.7812], ["O", 0.255, 0.2148, 0.6493], ["Si", 0.0036, 0.7214, 0.7694], ["O", 0.2159, 0.8689, 0.8492], ["O", 0.6811, 0.7325, 0.6137], ["O", 0.7045, 0.7156, 0.7968], ["Si", 0.731, 0.1599, 0.531], ["O", 0.536, 0.7365, 0.5529], ["O", 0.5899, 0.4847, 0.8946], ["O", 0.0436, 0.2658, 0.6834], ["O", 0.9803, 0.7901, 0.4832], ["O", 0.5691, 0.9881, 0.6974], ["Si", 0.6318, 0.0794, 0.7881], ["O", 0.318, 0.7499, 0.9712], ["O", 0.2312, 0.6923, 0.8983], ["O", 0.1205, 0.7813, 0.7838], ["Si", 0.2214, 0.3748, 0.7461], ["Si", 0.8622, 0.4624, 0.946], ["O", 0.6062, 0.2223, 0.5277], ["O", 0.879, 0.431, 0.8994], ["Si", 0.7679, 0.6517, 0.6383], ["O", 0.3345, 0.9783, 0.9341], ["O", 0.4058, 0.9782, 0.5574], ["O", 0.5401, 0.3798, 0.7611], ["O", 0.2385, 0.5473, 0.9573], ["Si", 0.166, 0.1997, 0.6867], ["O", 0.0238, 0.5879, 0.7611], ["Si", 0.505, 0.0986, 0.7175], ["O", 0.9132, 0.4156, 0.4639], ["O", 0.3217, 0.6828, 0.826], ["Si", 0.0278, 0.6705, 0.4973], ["Si", 0.791, 0.1594, 0.8505], ["O", 0.8147, 0.9319, 0.4659], ["Si", 0.8315, 0.8264, 0.9102], ["O", 0.4501, 0.367, 0.553]]}, "definitions": "The barrier for holes is the channel's valence edge less the insulator's, and that for electrons is the insulator's conduction edge less the channel's. By our own rule, the glass's valence edge passes over one filled level for every 20 anions, which in oxides usually puts it 0.2 to 0.7 eV under the highest, and with nitrogen can put it further. Its conduction edge passes over up to as many empty levels that are spread over fewer than ten atoms.", "run_times": ["r²SCAN and HSE06 on the channel's crystal in our DFT code (8 atoms): 322 s on 16 vCPUs (Intel Xeon).", "melt, quench and vibrations of the glass with PET-MAD, 6 runs (117 atoms): 2,438 to 2,602 s each on 4 vCPUs (AMD EPYC).", "r²SCAN relaxation of the glass in our DFT code, 6 runs (117 atoms): 114 to 294 s each on 16 vCPUs (AMD EPYC, Intel Xeon).", "levels of the glass in our DFT code, once with HSE06 and twice with dielectric-dependent PBE0, 6 runs (117 atoms): 205 to 374 s each on 16 vCPUs (AMD EPYC, Intel Xeon).", "melt and quench of the insulator on the channel with PET-MAD, 10 runs (259 atoms): 1,025 to 1,640 s each on 16 vCPUs (AMD EPYC).", "r²SCAN relaxation of the stack in our DFT code, 10 runs (259 atoms): 220 to 380 s each on 16 vCPUs (AMD EPYC, Intel Xeon)."]}